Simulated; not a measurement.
{"material": "Zr3Au", "space_group": "Pm-3n (223)", "method": "Plane-wave PAW DFT in our DFT code, on a perfect, fully ordered crystal, which may really be disordered, or stable only at another pressure or temperature. The main method, r²SCAN, relaxed it at 0 K within its space group, and searched its primitive cell for a lower electronic or magnetic state. Its Fermi surface is in r²SCAN, PBEsol, LAK (the meta-GGA of Lebeda, Aschebrock and Kümmel), HSE06 and r²SCAN with spin–orbit coupling, all from that structure and any moments, with no further search. Spin–orbit coupling is left out unless it's named. The interpolated bands were cut into sheets at a row of energies, for a thermal mean at 295 K, and Chambers's formula was summed over the electrons' semiclassical orbits on them, without magnetic breakdown. Except in any section on phonons, the scattering isn't calculated. Every state is assumed to have either the same mean free path λ or the same relaxation time, whose size then cancels from the weak-field Hall coefficient. In r²SCAN, PBEsol, LAK, HSE06 and r²SCAN with spin–orbit coupling the sheets are the program's coarser ones, since the run with the usual ones failed. The Hall tensors for assumed scattering in r²SCAN, PBEsol, LAK, HSE06 and r²SCAN with spin–orbit coupling, at 295 K, and any bands' parts of them, come instead from further runs, in which our own code summed the weak-field limit of Chambers's formula over the sheets' triangles, with no orbits. Those sheets were cut at the usual accuracy.", "definitions": "The Hall tensor R is that of E = (R B) × J, and is negative for electrons. Its mean is a third of its trace. The Hall density is 1/|eR|, from that mean, and counts the carriers only for a single round pocket. ρλ is the resistivity times an equal path, and its mean is that of the mean conductivity. The Hall mobility is the size of the mean R over the mean resistivity, so in an anisotropic metal it mixes directions. It's left out where the anisotropy is extreme, or puts it above the mobility for every choice of axes. The ballistic conductance is per area of the named plane. x lies along a, y in the plane of a and b, and z at right angles to both.", "tests": "Our tests, as shares of a Hall tensor's largest component (or of 0.5e-10 m³/C, if that is more), for assumed scattering: in the main method, finer meshes and sheets moved about 4,000 metals' tensors at 0 K by a median 0.3%, about one in 100 by over 10%, and the worst by 56%. Our own sum over the triangles stands in for the orbits where the usual sheets failed, where ρλ differs over tenfold between directions, or where the tensors at 0 and 295 K lie very far apart. In PBEsol, VASP with BoltzTraP2 repeated 131 cells of up to 8 atoms within a median 2.5% for equal paths and 5% for equal times, though a tenth were over about 20% off, and the worst 73%. The finer settings moved the mean transverse magnetoresistance at 100 T nm by a median 0.3% of itself and up to 20%, where it's over 0.001%. HSE06's k-mesh is twice as coarse as the others', and neither it nor the phonons' meshes were tested.", "lab_check": "Our Hall coefficients missed their lab check, which was fixed beforehand for equal paths. In 15 nonmagnetic compounds at room temperature, two of them silicides and none an aluminide, the main method's differed from the measured ones by a median 59%, with one sign wrong, and 5 of 14 elements' signs were wrong too. For equal times the compounds' differed by 57%, with no sign wrong. With the phonons' own scattering they differed by 39%, with no sign wrong, in the 14 that gave a value. Most of the measurements are of films or were read off figures, and three doubtful ones were left out. Other studies of three of our worst misses, which we looked for only afterwards, differ from those used by up to tenfold and lie nearer to ours, so these figures may overstate our errors up to twofold.", "series": ["The Au–Zr system: Hall coefficients"], "doubts": ["Some of these results are doubtful; see the notes after them."], "with_the_phonons'_scattering": {"method": "The linearised Boltzmann equation was solved at 295 K, at each functional's own 0 K lattice and without spin–orbit coupling, with harmonic phonons and their couplings from density-functional perturbation theory. It leaves out thermal expansion, anharmonicity, defects and all other scattering. The mean free path is ρλ over the resistivity, averaged over three axes.", "by_method": {"r²SCAN": {"Hall_coefficient_1e-10_m3_C": -1.7, "resistivity_uohm_cm": 49.1, "mean_free_path_nm": 2.79, "Hall_mobility_cm2_V_s": 3.5, "cell_lengths_A": [5.509, 5.509, 5.509]}}, "the_resistivity's_lab_check": "This method missed its lab check. At room temperature the main method differed from the measured phonon-limited resistivities of 10 compounds by a factor of 1.6 on average (7 too low). Studies of one compound can differ by 70%. It differed from 16 less certain values, most of which include defects' resistance, by a factor of 1.9 on average (15 too low)."}, "Hall_coefficient_at_295_K_for_assumed_scattering_1e-10_m3_C": {"r²SCAN": {"equal_mean_free_paths": 0.302, "equal_relaxation_times": -1.2}, "PBEsol": {"equal_mean_free_paths": 0.693, "equal_relaxation_times": -0.258}, "LAK": {"equal_mean_free_paths": -0.221, "equal_relaxation_times": -1.65}, "HSE06": {"equal_mean_free_paths": 0.891, "equal_relaxation_times": -1.28}, "r²SCAN with spin–orbit coupling": {"equal_mean_free_paths": 0.267, "equal_relaxation_times": -1.1}}, "its_mean_for_equal_paths": {"sign": "The methods disagree on its sign.", "range_across_methods_1e-10_m3_C": 1.11, "as_percent_of_their_mean_size": 230.0, "equal_times_give_the_opposite_sign_in": ["r²SCAN", "PBEsol", "HSE06", "r²SCAN with spin–orbit coupling"]}, "from_that_mean": {"LAK": {"sign": "as of electrons", "Hall_density_1e22_per_cm3": 28.3, "Hall_density_per_atom": 5.91, "Hall_mobility_for_each_nm_of_path_cm2_V_s": 0.15}}, "by_band_in_r²SCAN_for_equal_paths": {"about": "The bands near the Fermi level, upwards in energy, but for those with next to no part. Two that a screw axis sticks together on a face of the zone count as one.", "bands": [{"percent_of_the_conductivity": 0.8, "part_of_the_mean_Hall_coefficient_1e-10_m3_C": 0.336}, {"percent_of_the_conductivity": 3.3, "part_of_the_mean_Hall_coefficient_1e-10_m3_C": 0.787}, {"percent_of_the_conductivity": 54.7, "part_of_the_mean_Hall_coefficient_1e-10_m3_C": 2.28}, {"percent_of_the_conductivity": 28.6, "part_of_the_mean_Hall_coefficient_1e-10_m3_C": -2.32}, {"percent_of_the_conductivity": 12.5, "part_of_the_mean_Hall_coefficient_1e-10_m3_C": -0.787}]}, "magnetoresistance": {"about": "The rise of the resistivity in a field, in % and to no finer than 0.001, for equal paths. It depends only on the field times the path. A mean is over fields and currents along x, y and z. These values have no lab check.", "transverse_mean": {"r²SCAN": {"100 T nm": 1.9, "1000 T nm": 49.0}, "PBEsol": {"100 T nm": 2.1, "1000 T nm": 49.0}, "LAK": {"100 T nm": 1.8, "1000 T nm": 49.0}, "HSE06": {"100 T nm": 2.1, "1000 T nm": 57.0}, "r²SCAN with spin–orbit coupling": {"100 T nm": 1.5, "1000 T nm": 46.0}}, "longitudinal_mean": {"r²SCAN": {"100 T nm": 0.8, "1000 T nm": 10.0}, "PBEsol": {"100 T nm": 0.81, "1000 T nm": 11.0}, "LAK": {"100 T nm": 0.73, "1000 T nm": 9.9}, "HSE06": {"100 T nm": 0.81, "1000 T nm": 9.5}, "r²SCAN with spin–orbit coupling": {"100 T nm": 0.65, "1000 T nm": 9.5}}}, "Fermi_surface": {"r²SCAN": {"rho_lambda_1e-16_ohm_m2": 13.7, "mean_speed_1e5_m_s": 3.86, "ballistic_conductance_1e15_S_m2": {"(001)": 0.513, "(110)": 0.548, "(111)": 0.563}}, "PBEsol": {"rho_lambda_1e-16_ohm_m2": 12.3, "mean_speed_1e5_m_s": 3.67, "ballistic_conductance_1e15_S_m2": {"(001)": 0.573, "(110)": 0.609, "(111)": 0.627}}, "LAK": {"rho_lambda_1e-16_ohm_m2": 14.7, "mean_speed_1e5_m_s": 3.87, "ballistic_conductance_1e15_S_m2": {"(001)": 0.479, "(110)": 0.511, "(111)": 0.526}}, "HSE06": {"rho_lambda_1e-16_ohm_m2": 15.8, "mean_speed_1e5_m_s": 4.63, "ballistic_conductance_1e15_S_m2": {"(001)": 0.443, "(110)": 0.477, "(111)": 0.49}}, "r²SCAN with spin–orbit coupling": {"rho_lambda_1e-16_ohm_m2": 14.4, "mean_speed_1e5_m_s": 3.76, "ballistic_conductance_1e15_S_m2": {"(001)": 0.486, "(110)": 0.522, "(111)": 0.538}}}, "at_0_K": {"Hall_coefficient_1e-10_m3_C": {"r²SCAN": {"equal_mean_free_paths": -0.813, "equal_relaxation_times": -1.51}}, "largest_change_of_a_component_with_finer_meshes_and_sheets_in_r²SCAN": {"equal_mean_free_paths": {"1e-10_m3_C": 0.004, "percent_of_the_largest_component": 0.5}, "equal_relaxation_times": {"1e-10_m3_C": 0.005, "percent_of_the_largest_component": 0.3}}}, "copper_calculated_likewise": {"Hall_coefficient_at_295_K_1e-10_m3_C": {"with_the_phonons'_scattering": {"r²SCAN": -0.399, "PBEsol": -0.389, "RPBE": -0.477}, "equal_mean_free_paths": {"r²SCAN": -0.357, "PBEsol": -0.358, "LAK": -0.35, "HSE06": -0.375}, "equal_relaxation_times": {"r²SCAN": -0.452, "PBEsol": -0.453, "LAK": -0.444, "HSE06": -0.472}}, "transverse_magnetoresistance_at_100_T_nm_percent": {"r²SCAN": 0.027, "PBEsol": 0.027, "LAK": 0.027, "HSE06": 0.028}}, "structure_in_r²SCAN": {"conventional_cell": {"lengths_A": [5.5087, 5.5087, 5.5087], "angles_deg": [90.0, 90.0, 90.0]}, "primitive_vectors_A": [[5.5087, 0.0, 0.0], [0.0, 5.5087, 0.0], [0.0, 0.0, 5.5087]], "fractional_sites": [["Zr", 0.25, 0.0, 0.5], ["Zr", 0.75, 0.0, 0.5], ["Zr", 0.5, 0.25, 0.0], ["Zr", 0.5, 0.75, 0.0], ["Zr", 0.0, 0.5, 0.25], ["Zr", 0.0, 0.5, 0.75], ["Au", 0.0, 0.0, 0.0], ["Au", 0.5, 0.5, 0.5]]}, "notes_on_the_results": {"doubts": ["In HSE06 the program warned of a possible lower state, with a gap or unpaired spins, though true metals can get that warning too. None was searched for.", "The mean Hall coefficient's sign depends on the scattering: r²SCAN's for equal paths is the opposite of that for equal times and the phonons' own scattering in r²SCAN, and so may be wrong.", "In r²SCAN its bands' parts of the mean Hall coefficient for equal paths nearly cancel, so unequal scattering could change even its sign.", "In LAK, HSE06 and r²SCAN with spin–orbit coupling the Hall tensor's terms change sharply with energy, which our row of energies may not resolve, so at 295 K it may be 10% off or more."]}, "run_times": ["r²SCAN relaxation of the crystal, with a search for lower electronic states, in our DFT code (8 atoms): 66 s on 32 vCPUs (AMD EPYC).", "r²SCAN Fermi sheets at 295 K, with their orbits in a magnetic field, in our DFT code, in which at least one calculation stopped for want of memory: 35 s on 16 vCPUs (Intel Xeon).", "r²SCAN Fermi sheets at 295 K, with their orbits in a magnetic field, in our DFT code (8 atoms): 46 s on 16 vCPUs (AMD EPYC).", "r²SCAN Fermi sheets at 0 K, with their orbits in a magnetic field, in our DFT code, 2 runs (8 atoms): 23 to 27 s each on 16 vCPUs (AMD EPYC).", "PBEsol Fermi sheets at 295 K, with their orbits in a magnetic field, in our DFT code, in which at least one calculation stopped for want of memory: 130 s on 16 vCPUs (Intel Xeon).", "PBEsol Fermi sheets at 295 K, with their orbits in a magnetic field, in our DFT code (8 atoms): 37 s on 16 vCPUs (AMD EPYC 9755).", "LAK Fermi sheets at 295 K, with their orbits in a magnetic field, in our DFT code, in which at least one calculation stopped for want of memory: 25 s on 16 vCPUs (Intel Xeon).", "LAK Fermi sheets at 295 K, with their orbits in a magnetic field, in our DFT code (8 atoms): 49 s on 16 vCPUs (Intel Xeon).", "HSE06 Fermi sheets at 295 K, with their orbits in a magnetic field, in our DFT code, in which at least one calculation stopped for want of memory: 85 s on 16 vCPUs (Intel Xeon).", "HSE06 Fermi sheets at 295 K, with their orbits in a magnetic field, in our DFT code (8 atoms): 68 s on 16 vCPUs (Intel Xeon).", "r²SCAN with spin–orbit coupling Fermi sheets at 295 K, with their orbits in a magnetic field, in our DFT code, in which at least one calculation stopped for want of memory: 68 s on 16 vCPUs (AMD EPYC).", "r²SCAN with spin–orbit coupling Fermi sheets at 295 K, with their orbits in a magnetic field, in our DFT code (8 atoms): 26 s on 16 vCPUs (AMD EPYC 9R45).", "r²SCAN phonons and their Hall coefficient, in our DFT code (8 atoms): 1,423 s on 32 vCPUs (AMD EPYC 9755).", "r²SCAN Fermi sheets at 295 K, for the sum over their triangles, in our DFT code (8 atoms): 300 s on 16 vCPUs (Intel Xeon).", "PBEsol Fermi sheets at 295 K, for the sum over their triangles, in our DFT code (8 atoms): 546 s on 16 vCPUs (Intel Xeon).", "LAK Fermi sheets at 295 K, for the sum over their triangles, in our DFT code (8 atoms): 361 s on 16 vCPUs (Intel Xeon).", "HSE06 Fermi sheets at 295 K, for the sum over their triangles, in our DFT code (8 atoms): 576 s on 16 vCPUs (Intel Xeon).", "r²SCAN with spin–orbit coupling Fermi sheets at 295 K, for the sum over their triangles, in our DFT code (8 atoms): 392 s on 16 vCPUs (AMD EPYC)."]}